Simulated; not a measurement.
{"material": "amorphous Sn₆₆Zn₂₉Si₅ oxide", "nominal_atomic_percent": {"O": 63.1, "Si": 1.85, "Sn": 24.35, "Zn": 10.7}, "how_its_cells_were_made": "The learned potential PET-MAD-S 1.6 cooled 6 melts of about 99 atoms (starting temperature 3300 to 4100 K) at 73 to 89 K/ps, with its pressure corrected to DFT's, to 45% of their starting temperature, and then to 300 K in a few ps. VASP, in r²SCAN+rVV10 without spin, then relaxed each glass's atoms and volume at 0 K. Springs kept the hot anions from pairing. So fast a quench leaves more disorder than a real glass has, and the composition may really crystallise or unmix.", "cell": "Number 2 of 6. One cell's values scatter about the glass's.", "atoms_in_the_cell": {"O": 62, "Si": 2, "Sn": 24, "Zn": 10}, "structure": {"method": "A learned potential's quench, last relaxed in r²SCAN+rVV10 by our DFT code.", "cubic_cell_side_angstrom": 10.774, "positions_angstrom": {"O": [[6.96, 9.16, 2.02], [1.48, 10.26, 3.1], [6.94, 5.02, 0.37], [7.59, 10.16, 10.39], [10.5, 6.59, 9.81], [3.41, 6.22, 5.79], [10.51, 5.31, 7.38], [9.54, 4.07, 9.86], [2.7, 0.98, 0.63], [5.49, 5.3, 8.77], [1.65, 7.64, 1.24], [8.68, 7.91, 0.48], [4.9, 3.32, 1.2], [3.84, 6.18, 0.4], [5.33, 7.81, 4.72], [8.15, 0.55, 7.64], [4.18, 3.03, 9.54], [2.78, 1.62, 6.66], [4.76, 0.05, 9.63], [2.33, 5.14, 8.15], [6.12, 5.28, 3.12], [8.08, 7.33, 3.68], [2.7, 8.02, 3.98], [6.62, 9.09, 7.52], [9.61, 1.33, 10.17], [8.53, 2.8, 1.65], [0.6, 5.05, 3.0], [2.36, 9.05, 9.79], [4.55, 3.46, 6.62], [1.37, 9.95, 6.05], [9.72, 9.2, 8.3], [7.37, 9.89, 5.0], [8.05, 6.67, 8.8], [0.74, 2.5, 2.04], [6.15, 7.94, 10.45], [1.14, 7.56, 7.47], [1.12, 0.18, 8.36], [10.15, 2.31, 7.05], [8.8, 7.69, 6.32], [9.21, 5.46, 1.7], [0.38, 6.93, 4.99], [7.02, 1.93, 9.68], [0.42, 1.72, 4.49], [1.25, 4.62, 0.38], [8.94, 0.2, 2.36], [1.34, 2.85, 8.91], [4.32, 7.84, 8.57], [3.1, 4.73, 2.98], [6.01, 0.9, 1.41], [5.41, 0.61, 6.82], [10.27, 8.22, 2.86], [4.05, 9.22, 1.37], [6.0, 2.79, 4.38], [7.93, 3.64, 7.42], [9.87, 9.89, 4.86], [8.7, 5.0, 4.69], [0.29, 10.23, 0.7], [6.38, 6.06, 6.54], [4.73, 10.73, 4.29], [3.71, 8.85, 6.32], [3.28, 2.27, 3.84], [1.42, 4.0, 5.66]], "Si": [[7.31, 8.78, 0.46], [3.73, 7.63, 5.13]], "Sn": [[0.91, 8.84, 4.39], [1.66, 3.38, 3.75], [8.48, 9.27, 3.4], [2.17, 5.83, 1.67], [9.84, 6.23, 3.53], [7.9, 1.19, 0.72], [4.02, 8.14, 10.51], [8.67, 9.66, 6.59], [9.87, 7.21, 7.92], [6.15, 7.14, 8.26], [3.06, 3.25, 7.87], [0.87, 1.14, 6.41], [6.42, 0.21, 8.61], [8.82, 2.4, 8.63], [0.64, 4.75, 9.28], [8.62, 5.9, 10.58], [1.54, 5.85, 6.34], [2.24, 9.21, 7.82], [5.53, 9.67, 5.75], [4.57, 1.83, 5.3], [4.52, 1.56, 0.21], [6.86, 6.15, 4.68], [0.08, 0.76, 2.63], [5.07, 4.68, 10.56]], "Zn": [[10.66, 8.25, 0.84], [2.22, 9.85, 1.27], [5.24, 10.21, 2.52], [4.8, 3.72, 3.16], [7.41, 4.24, 2.19], [1.51, 1.29, 10.0], [6.17, 4.19, 7.25], [10.28, 3.77, 1.25], [10.31, 10.35, 9.67], [9.41, 3.99, 6.17]]}}, "density": {"method": "The volume that VASP's r²SCAN+rVV10 gave after the learned potential's quench.", "known_error": "It was 4% from the measured density (root mean square) in 45 oxide glasses and dense films.", "g_per_cm3": 6.04}, "thermal_conductivity": {"method": "Calculated by the harmonic theory of Allen and Feldman, in r²SCAN+rVV10 without spin, by our plane-wave PAW DFT code. That relaxed the cell's atoms again at its volume, to 0.003 eV/Å, and found its force constants by perturbation theory, at 500 eV and Γ. They were interpolated to 4×4×4 wavevectors, with the long-ranged forces of the Born charges. A mode's diffusivity sums its couplings to the others by the heat flux, and we gave that sum's delta function a Gaussian's standard deviation of 1.1 meV, which is four spacings of the lower half of the modes. The modes have Bose–Einstein statistics, and the structure is frozen at every temperature. Anharmonicity, the long free paths of sound waves, any electrons' heat and a film's interfaces are left out.", "known_error": "It usually reads low, and it failed its check on films. For about 55 bulk oxide glasses at room temperature, it gave a median 0.8 of the measured value, and 0.65 to 1.1 for eight in ten. About a quarter of those were measured as diffusivities, which we multiplied by our own heat capacities. For 19 oxide and nitride films the median was 0.8 too, but that range was 0.5 to 1.6, and it predicted the changes between one laboratory's films no better than assuming none. In–Zn and In–Ga–Zn oxides read 0.45 to 0.75, and no oxide of Hf or Zr could be checked. Other temperatures are nearly unchecked, and the cold values can be much lower still, as Si₃N₄'s was at 100 K.", "at_300_k_w_per_m_k": 0.743, "along_x_y_and_z_at_300_k_w_per_m_k": [0.732, 0.742, 0.755], "by_temperature_w_per_m_k": {"100 K": 0.423, "150 K": 0.554, "200 K": 0.642, "250 K": 0.702, "300 K": 0.743, "400 K": 0.794, "500 K": 0.821, "600 K": 0.838}}, "dielectric_response": {"method": "Perturbation theory in r²SCAN+rVV10 by our DFT code, on a shifted 2×2×2 mesh, with the ions' part from the harmonic modes at Γ. One soft mode can dominate that part in a cell.", "known_error": "These weren't themselves checked against measurements. In 356 oxide cells both constants were a median 2% above those of a method in VASP, whose static constant erred by about 25% against measured oxides. That one was 1.6 to 1.8 times too high for five of nine films with much La or Zr, and only 0.4 to 0.6 of the four highest measured constants, those of Nb₂O₅, SrTa₂O₆, LaLuO₃ and a bismuth borate.", "electronic_dielectric_constant": 4.13, "static_dielectric_constant": 14.0, "mean_born_charges_e": {"O": -2.01, "Si": 3.26, "Sn": 4.0, "Zn": 2.24}}, "run_times": ["r²SCAN+rVV10 relaxation, perturbation theory with a field and Allen–Feldman sums in our DFT code (98 atoms): 605 s on 16 vCPUs (AMD EPYC)."]}